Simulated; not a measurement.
{"formula": "Rb2CdZnCl6", "space_group": "R-3", "property": "band gap", "method": {"name": "HSE06, without phonons or spin–orbit coupling, but for the values that name the coupling", "program": "dft", "known_error": "In our tests on 31 oxides and halides of Zn, Cd, Ga, In, Ge, Sn or Sb, HSE06's gap was nearly always narrower than the measured one, by 0.55 eV on average."}, "structure": {"cell": {"a": 7.138, "c": 17.329}, "sites": [["Rb", "6c", 0, 0, 0.2501], ["Cd", "3a", 0, 0, 0], ["Zn", "3b", 0, 0, 0.5], ["Cl", "18f", 0.0107, 0.4754, 0.2477]], "relaxed_in": "r²SCAN+rVV10", "starting_structure": "a calculated one from the Alexandria database"}, "values": {"band_gap_eV": 3.34, "gap_type": "direct", "valence_top_at": "Γ", "conduction_bottom_at": "Γ", "least_direct_gap_eV": 3.34, "band_gap_with_spin_orbit_eV": 3.33}, "ground_state": {"method": "r²SCAN+rVV10", "program": "dft", "energy_above_hull_meV_per_atom": 24, "band_gap_eV": 2.58, "magnetic_order": "none"}, "notes_on_the_results": {"notes": ["The gap with spin–orbit coupling is HSE06's, less the 0.01 eV that the coupling takes from the gap in r²SCAN on this structure."]}, "run_times": {"this_property": ["HSE06 single point with band energies (10 atoms, 50 k-points, bands at 2 k-points): 23 s on 16 vCPUs (Intel Xeon).", "r²SCAN single point, 2 runs (10 atoms): 8 s (50 k-points) and 8 s (162 k-points) on 4 vCPUs (Intel Xeon).", "r²SCAN single point with band energies, 2 runs (10 atoms, 50 k-points): 14 s (bands at 3 k-points) and 28 s (bands at 40 k-points) on 4 vCPUs (Intel Xeon).", "r²SCAN+SOC single point with band energies (10 atoms, 50 k-points, with a search for the band edges over many further k-points): 6 s on 16 vCPUs (AMD EPYC).", "Together these used 12 vCPU-minutes.", "Of these, the runs added for a study of the band edges with spin–orbit coupling (methods run: r²SCAN, r²SCAN+SOC) used 5.5 vCPU-minutes.", "A calculation may also rest on runs that weren't added for it."]}}